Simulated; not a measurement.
{"formula": "FrCdAuS2", "space_group": "Cmme", "property": "electric field gradients and quadrupole couplings", "method": {"name": "r²SCAN+rVV10", "program": "dft", "known_error": "These runs use's own PAW data, which differ from the ground state's."}, "notes": ["The gradients are for atoms at rest. Vzz is the tensor's principal value of largest size. A coupling is the size of eQVzz/h, for the isotope's tabulated quadrupole moment Q (Stone, IAEA, INDC(NDS)-0833, 2021).", "Spin–orbit coupling is left out, which can move the gradients at and beside Au. In our tests it moved some heavy elements' by next to nothing, and Bi's in Bi₂Se₃ by over half.", "We haven't compared a gradient at Fr with measurement, so the known error doesn't cover it.", "The remaining notes are on the crystal's structure and ground state.", "Nearly all the compounds of Fr from which the hull is built are copies of like elements' compounds, so a missing competing phase is likelier than usual.", "The gap in r²SCAN+rVV10 is typically 20 to 30% too narrow, by our tests."], "structure": {"cell": {"a": 6.554, "b": 14.042, "c": 6.149}, "sites": [["Fr", "4g", 0, 0.25, 0.271], ["Cd", "4a", 0.25, 0, 0], ["Au", "4d", 0, 0, 0.5], ["S", "8m", 0, 0.1076, 0.7869]], "relaxed_in": "r²SCAN+rVV10", "starting_structure": "a guess, made by putting other elements into another crystal's structure, with its cell estimated from like compounds, by learned potentials and a fit to DFT's volumes"}, "values": {"sites": {"Fr": {"Vzz_1e21_V_per_m2": 6.36, "asymmetry": 0.18}, "Cd": {"Vzz_1e21_V_per_m2": 5.22, "asymmetry": 0.15}, "Au": {"Vzz_1e21_V_per_m2": -53.5, "asymmetry": 0.4, "Vzz_axis": "towards a neighbouring S", "isotope": "197Au", "quadrupole_coupling_size_MHz": 707, "highest_NQR_line_MHz": 363}, "S": {"Vzz_1e21_V_per_m2": 4.38, "asymmetry": 0.46, "isotope": "33S", "quadrupole_coupling_size_MHz": 7.35, "highest_NQR_line_MHz": 3.8}}}, "ground_state": {"method": "r²SCAN+rVV10", "program": "dft", "energy_above_hull_meV_per_atom": 0, "magnetic_order": "none"}, "notes_on_the_results": {"notes": ["By Löwdin's projections in the DFT code, Au's d orbitals hold 9.70 electrons, and dxy + dx²−y² − (dxz + dyz)/2 − dz² is +0.24, with z along the axis of Vzz. These counts move charge from anions to cations, so they compare only between sites with like neighbours, and to about 0.03 electron. A positive imbalance makes Vzz more positive, but uneven p orbitals, which aren't counted, often outweigh it.", "The gradient at Au is less sure than the known error says. Those of linear gold(I) were 11 to 38% too small, and those of square-planar gold(III) up to 1.9 mm/s off, most of all where the measured one is near zero."]}, "run_times": {"this_property": ["r²SCAN+rVV10 single point with electric field gradients (10 atoms, 144 k-points): 45 s on 4 vCPUs (Intel Xeon).", "r²SCAN+rVV10 single point (10 atoms, 144 k-points): 43 s on 4 vCPUs (Intel Xeon).", "Together these used 5.9 vCPU-minutes."]}}